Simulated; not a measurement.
{"formula": "Pt2InSb", "space_group": "P-6m2", "property": "Bader charges", "method": {"name": "r²SCAN, with Bader's analysis of the density", "program": "our DFT code", "known_error": "In our tests on over 100 crystals, our DFT code's and VASP's mean charges of an element differed by 0.01 e in the median, and by about 0.3 e at most, in perchlorates, where our DFT code's match a calculation with all the electrons."}, "notes": ["A Bader charge is not an oxidation state: in a salt it's usually smaller, and in an alloy it also counts how the atoms share the space.", "Our own script averages the atoms' charges, and gives any maximum of the density on a bond between two like atoms of a non-metal or metalloid to those atoms.", "Electrons between the atoms, as in an electride, count as an atom's unless the density has a maximum there.", "The values leave out spin–orbit coupling."], "values": {"mean_charges_e": {"Pt": -0.81, "In": 0.92, "Sb": 0.7}, "mean_basin_volumes_Å3": {"Pt": 21.9, "In": 17.1, "Sb": 20.6}}, "structure": {"cell": {"a": 4.145, "c": 5.481}, "sites": [["Pt", "2g", 0, 0, 0.2514], ["In", "1c", "1/3", "2/3", 0], ["Sb", "1f", "2/3", "1/3", 0.5]], "relaxed_in": "r²SCAN", "starting_structure": "a calculated one, made by putting other elements into a structure from the Materials Project or the Crystallography Open Database and relaxing it with the learned potential PET-OMat"}, "ground_state": {"method": "r²SCAN", "program": "our DFT code", "energy_above_hull_meV_per_atom": 0, "magnetic_order": "none"}, "run_times": {"this_property": ["Our DFT code, r²SCAN single point with Bader charges (4 atoms, 3,072 k-points): 23 s on 4 vCPUs (AMD EPYC)."]}}